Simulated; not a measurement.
{"formula": "ZnMoN2", "space_group": "P6_3mc", "property": "band gap under pressure", "method": {"name": "r²SCAN, from cells of slightly less and more volume with the shape and atoms relaxed, at 0 K", "program": "dft", "known_error": "In our tests of r²SCAN on nine mostly stiff crystals without moments, the gap's dE/d ln V was on average 1.0 eV from the measured one and its dE/dP 7 meV per GPa, though a soft crystal's error per GPa can be many times that."}, "caution": "The crystal's structure or ground state is in some doubt; see the notes after the results.", "values": {"gap_slope_with_pressure_meV_per_GPa": 7.0, "gap_slope_with_log_volume_eV": -1.77, "least_direct_gap_slope_with_log_volume_eV": -3.34, "hydrostatic_bulk_modulus_GPa": 253}, "structure": {"cell": {"a": 2.915, "c": 11.409}, "sites": [["Zn", "2b", "1/3", "2/3", 0], ["Mo", "2b", "1/3", "2/3", 0.2294], ["N", "2b", "1/3", "2/3", 0.6125], ["N", "2b", "1/3", "2/3", 0.8355]], "relaxed_in": "r²SCAN", "starting_structure": "a calculated one from the Materials Project"}, "ground_state": {"method": "r²SCAN", "program": "dft", "energy_above_hull_meV_per_atom": 8, "band_gap_eV": 0.07, "magnetic_order": "none"}, "notes_on_the_results": {"notes": ["With 1% less and more volume (steps of 0.01 in ln V), and the shape and atoms relaxed, the pressure changes by +2.59 and −2.47 GPa, which is a bulk modulus of 253 GPa. Each 1% of volume changes a by 0.37% and c by 0.25%.", "The r²SCAN gap changes by +18 meV when squeezed and by −18 meV when stretched, so dE/d ln V is −1.77 eV and dE/dP is 7.0 meV per GPa.", "The least direct gap changes by +33 meV when squeezed and by −34 meV when stretched, so its dE/d ln V is −3.34 eV and its dE/dP is 13.2 meV per GPa.", "The remaining notes are on the crystal's structure and ground state.", "In r²SCAN, a gap as narrow as this crystal's is often half the real one, or less."]}, "run_times": {"this_property": ["r²SCAN relaxation in a fixed cell, 5 runs (8 atoms, 676 k-points): from 8 s (1 step) to 40 s (5 steps) on 4 vCPUs (AMD EPYC), summing to 1.8 min.", "r²SCAN single point with band energies, 3 runs (8 atoms, 676 k-points): from 22 s (bands at 219 k-points) to 31 s (bands at 247 k-points) on 4 vCPUs (AMD EPYC), summing to 81 s.", "Together these used 13 vCPU-minutes."]}}